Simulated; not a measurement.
{"formula": "SrPd2Bi2", "space_group": "P4/nmm", "property": "shifts of the vibrations at Γ with pressure", "method": {"name": "harmonic modes at Γ, from force constants by displacements in r²SCAN+rVV10, in cells with 2% less and more volume, with the shape and atoms relaxed", "program": "The DFT code, with our own scripts for the modes and their slopes", "known_error": "In our only test on a metal, Sb, the slope was nearly twice the measured one, while in 14 insulators without moments, half of 62 measured slopes, all under 10 cm⁻¹ per GPa, were met within 0.4."}, "notes": ["A Grüneisen parameter is −d ln ν/d ln V, and a slope is that times the frequency over the bulk modulus, both at zero pressure and 0 K.", "A line whose frequency is imaginary or zero is given no shift.", "Under 50 cm⁻¹ neither a Grüneisen parameter nor a slope counts as a value, since a small error in the forces can change them much.", "In our tests, two codes' Grüneisen parameters differed by up to 0.15 for lines above 170 cm⁻¹, and mostly by up to 0.4 for those from 90 to 150, and none under 90 was compared. For a line near 90 cm⁻¹ that pressure softens fast, they were −5.9 and −4.4.", "A negative frequency is an imaginary one.", "The k-points can move a metal's low modes far: in our tests a denser mesh raised one by half in one metal, and made a large imaginary one real in another.", "The vibrations are calculated without spin–orbit coupling, which can shift them with such heavy atoms.", "The remaining notes are on the crystal's structure and ground state.", "A real form can lie above another if it is made at high pressure or temperature. DFT can also misrank two forms, as r²SCAN puts rutile above anatase, and hcp Co above bcc."], "caution": "Some of these results are doubtful; see the notes after them.", "values": {"highest_mode_slope_cm-1_per_GPa": null, "highest_mode_gruneisen_parameter": null, "least_gruneisen_parameter_of_modes_from_50_cm-1": null, "modes": [{"frequency_cm-1": -37, "symmetry": "Eg", "allowed_in": "Raman", "gruneisen_parameter": null, "slope_cm-1_per_GPa": null, "kinetic_energy_and_motion": "Pd 50%, Bi 48%"}, {"frequency_cm-1": 29, "symmetry": "Eu", "allowed_in": "infrared", "gruneisen_parameter": null, "slope_cm-1_per_GPa": null, "kinetic_energy_and_motion": "Bi 63%, Pd 34%"}, {"frequency_cm-1": 49, "symmetry": "Eg", "allowed_in": "Raman", "gruneisen_parameter": null, "slope_cm-1_per_GPa": null, "kinetic_energy_and_motion": "Pd 56%, Bi 44%"}, {"frequency_cm-1": 74, "symmetry": "B1g", "allowed_in": "Raman", "gruneisen_parameter": null, "slope_cm-1_per_GPa": null, "kinetic_energy_and_motion": "Bi 99%"}, {"frequency_cm-1": 80, "symmetry": "Eg", "allowed_in": "Raman", "gruneisen_parameter": null, "slope_cm-1_per_GPa": null, "kinetic_energy_and_motion": "Sr 93%"}, {"frequency_cm-1": 84, "symmetry": "A2u", "allowed_in": "infrared", "gruneisen_parameter": null, "slope_cm-1_per_GPa": null, "kinetic_energy_and_motion": "Bi 64%, Pd 27%"}, {"frequency_cm-1": 85, "symmetry": "A1g", "allowed_in": "Raman", "gruneisen_parameter": null, "slope_cm-1_per_GPa": null, "kinetic_energy_and_motion": "Sr 47%, Bi 39%"}, {"frequency_cm-1": 89, "symmetry": "Eu", "allowed_in": "infrared", "gruneisen_parameter": null, "slope_cm-1_per_GPa": null, "kinetic_energy_and_motion": "Sr 82%"}, {"frequency_cm-1": 93, "symmetry": "A1g", "allowed_in": "Raman", "gruneisen_parameter": null, "slope_cm-1_per_GPa": null, "kinetic_energy_and_motion": "Sr 53%, Bi 29%, Pd 18%"}, {"frequency_cm-1": 94, "symmetry": "A2u", "allowed_in": "infrared", "gruneisen_parameter": null, "slope_cm-1_per_GPa": null, "kinetic_energy_and_motion": "Sr 71%, Pd 16%"}, {"frequency_cm-1": 97, "symmetry": "B1g", "allowed_in": "Raman", "gruneisen_parameter": null, "slope_cm-1_per_GPa": null, "kinetic_energy_and_motion": "Pd 99%"}, {"frequency_cm-1": 129, "symmetry": "A2u", "allowed_in": "infrared", "gruneisen_parameter": null, "slope_cm-1_per_GPa": null, "kinetic_energy_and_motion": "Pd 62%, Bi 31%; stretches Pd–Bi"}, {"frequency_cm-1": 130, "symmetry": "Eu", "allowed_in": "infrared", "gruneisen_parameter": null, "slope_cm-1_per_GPa": null, "kinetic_energy_and_motion": "Pd 66%, Bi 34%; stretches Pd–Bi"}, {"frequency_cm-1": 135, "symmetry": "Eg", "allowed_in": "Raman", "gruneisen_parameter": null, "slope_cm-1_per_GPa": null, "kinetic_energy_and_motion": "Bi 51%, Pd 45%; stretches Pd–Bi"}, {"frequency_cm-1": 136, "symmetry": "Eu", "allowed_in": "infrared", "gruneisen_parameter": null, "slope_cm-1_per_GPa": null, "kinetic_energy_and_motion": "Pd 57%, Bi 40%; stretches Pd–Bi"}, {"frequency_cm-1": 142, "symmetry": "Eg", "allowed_in": "Raman", "gruneisen_parameter": null, "slope_cm-1_per_GPa": null, "kinetic_energy_and_motion": "Bi 57%, Pd 42%; stretches Pd–Bi"}, {"frequency_cm-1": 163, "symmetry": "A2u", "allowed_in": "infrared", "gruneisen_parameter": null, "slope_cm-1_per_GPa": null, "kinetic_energy_and_motion": "Pd 65%, Bi 34%; stretches Pd–Bi"}, {"frequency_cm-1": 164, "symmetry": "A1g", "allowed_in": "Raman", "gruneisen_parameter": null, "slope_cm-1_per_GPa": null, "kinetic_energy_and_motion": "Pd 68%, Bi 31%; stretches Pd–Bi"}], "bulk_modulus_GPa": 75, "percent_change_of_axes_for_1_percent_of_volume": {"a": 0.4, "c": 0.2}}, "structure": {"origin_choice": 2, "cell": {"a": 4.817, "c": 10.844}, "sites": [["Sr", "2c", 0.25, 0.25, 0.2371], ["Pd", "2a", 0.75, 0.25, 0], ["Pd", "2c", 0.25, 0.25, 0.6288], ["Bi", "2b", 0.75, 0.25, 0.5], ["Bi", "2c", 0.25, 0.25, 0.8762]], "relaxed_in": "r²SCAN+rVV10", "starting_structure": "a calculated one from the Materials Project"}, "ground_state": {"method": "r²SCAN+rVV10", "program": "dft", "energy_above_hull_meV_per_atom": 6, "magnetic_order": "none"}, "notes_on_the_results": {"notes": ["If it's really a metal, free electrons largely hide the infrared lines.", "An imaginary frequency means that in r²SCAN+rVV10 the crystal would distort along that vibration. Moving the atoms along the vibration at 37i cm⁻¹ would lower the space group to C2/m or P2_1/m, or further, depending on how its components are combined.", "No shift counts as a value, since the structure is unstable as calculated.", "Its harmonic spectrum, by frozen waves, has a mode of 37i cm⁻¹ at Γ, so the crystal may distort at 0 K, and all of this is for the undistorted structure.", "The remaining notes are on the crystal's structure and ground state.", "The crystal lies 6 meV per atom above another structure of this formula, one from the Materials Project in space group P2_1/m."]}, "run_times": {"this_property": ["r²SCAN+rVV10 relaxation in a fixed cell, 5 runs (10 atoms, 384 k-points): from 10 s (3 steps) to 17 s (2 steps) on 16 vCPUs, summing to 69 s.", "r²SCAN+rVV10 finite-difference Γ-point phonons with their ground state, 3 runs (10 atoms, 384 k-points): 3.9 to 7.6 min each on 16 vCPUs, summing to 17 min.", "Together these used 4.9 vCPU-hours."]}}